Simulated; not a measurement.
{"formula": "BaSeF", "space_group": "C2/m", "property": "lattice thermal conductivity", "of": {"temperature_K": 300}, "method": {"name": "the phonons' Boltzmann equation with three-phonon, four-phonon and isotope scattering, and wave-like tunnelling between branches, on forces from r²SCAN+rVV10", "program": "The DFT code, phono3py 4.13 and FourPhonon 1.3, with our own scripts for the force constants", "known_error": "In our test of r²SCAN near 300 K on 44 crystals that are bonded in three dimensions, it lay typically 13% above single crystals' measured values and 50% above polycrystals', and one in ten was off by a factor of 2."}, "notes": ["The crystal is taken as perfectly ordered, and any mixing of its elements on one kind of site, as in a solid solution, would usually lower the conductivity, and greatly if their masses differ widely.", "The conductivity is a mean over directions, for the perfect lattice as it is at 0 K, whether or not that survives to this temperature.", "The force constants were fitted to the forces in 244 randomly displaced supercells, with Born charges found by perturbation theory with r²SCAN.", "The strongest bonds set the cubic forces' share, which says little of a loosely held atom.", "The carriers' medians are weighted by the heat that each mode carries, and that of the free path needn't be the product of the other two. These medians follow whichever modes still carry the heat, so more scattering can raise them.", "Branches are counted from the lowest at each wavevector.", "The phonons' mesh has 2,178 wavevectors, and a listed mode's share of the heat is that of all its equivalent wavevectors together. The modes nearest Γ also stand for the longer waves that the mesh misses, so their shares, and those of the lowest frequencies, depend on the mesh.", "Tunnelling between branches is in the conductivity, and is left out of the shares of the heat and of the medians.", "Wavevectors q are in the reciprocal axes of the conventional cell.", "The remaining notes are on the crystal's structure and ground state.", "The gap in r²SCAN+rVV10 is typically 20 to 30% too narrow, by our tests."], "caution": "Some of these results are doubtful; see the notes after them.", "values": {"conductivity_W_per_m_K": 2.6, "conductivity_by_axis_W_per_m_K": {"a": 2.8, "b": 3.1, "c": 2.1}, "principal_conductivities_W_per_m_K": [2.0, 2.9, 3.1], "isotopically_pure_conductivity_W_per_m_K": 2.7, "conductivity_in_100_nm_grains_W_per_m_K": 2.0, "conductivity_by_axis_within_one_100_nm_grain_W_per_m_K": {"a": 2.1, "b": 2.5, "c": 1.6}, "frequency_below_which_heat_is_carried_in_100_nm_grains_cm-1": {"50%": 59, "90%": 116}, "percent_of_heat_by_the_lowest_three_branches_in_100_nm_grains": 62, "lattice_thermal_diffusivity_mm2_per_s": 1.6, "isochoric_heat_capacity_MJ_per_m3_K": 1.63, "heat_carriers": {"median_free_path_nm": 14, "median_speed_km_per_s": 1.9, "median_lifetime_ps": 7.3, "percent_of_heat_capacity_that_carries_half_the_heat": 2.7}, "frequency_below_which_heat_is_carried_cm-1": {"50%": 51, "90%": 106}, "percent_of_heat_by_frequency_cm-1": {"0 to 25": 20, "25 to 50": 29, "50 to 75": 24, "75 to 100": 15, "100 to 125": 5, "125 to 150": 1, "150 to 175": 0, "175 to 200": 0, "200 to 225": 2, "over 225": 4}, "percent_of_heat_by_branch": {"1": 23, "2": 23, "3": 24, "4": 6, "5": 7, "6": 5, "7 to 18": 13}, "modes_that_carry_the_most_heat": [{"branch": 3, "at": "q = (1/11, 1/11, 0)", "equivalent_wavevectors": 4, "frequency_cm-1": 27, "speed_km_per_s": 3.8, "lifetime_ps": 41, "percent_of_heat": 2.0}, {"branch": 2, "at": "q = (0, 1/11, 0)", "equivalent_wavevectors": 2, "frequency_cm-1": 11, "speed_km_per_s": 2.3, "lifetime_ps": 190, "percent_of_heat": 1.9}, {"branch": 1, "at": "q = (1/11, 0, 0)", "equivalent_wavevectors": 2, "frequency_cm-1": 11, "speed_km_per_s": 2.1, "lifetime_ps": 210, "percent_of_heat": 1.8}, {"branch": 2, "at": "q = (1/11, 0, −1/9)", "equivalent_wavevectors": 2, "frequency_cm-1": 14, "speed_km_per_s": 2.2, "lifetime_ps": 120, "percent_of_heat": 1.1}, {"branch": 3, "at": "q = (0, 0, 1/9)", "equivalent_wavevectors": 2, "frequency_cm-1": 17, "speed_km_per_s": 3.2, "lifetime_ps": 53, "percent_of_heat": 1.1}, {"branch": 3, "at": "q = (0, 1/11, 1/9)", "equivalent_wavevectors": 4, "frequency_cm-1": 26, "speed_km_per_s": 3.8, "lifetime_ps": 21, "percent_of_heat": 1.0}, {"branch": 3, "at": "q = (0, 1/11, 0)", "equivalent_wavevectors": 2, "frequency_cm-1": 20, "speed_km_per_s": 4.1, "lifetime_ps": 31, "percent_of_heat": 1.0}, {"branch": 3, "at": "q = (1/11, 0, 0)", "equivalent_wavevectors": 2, "frequency_cm-1": 20, "speed_km_per_s": 4.0, "lifetime_ps": 32, "percent_of_heat": 1.0}], "heat_capacity_weighted_anharmonic_linewidth_percent_of_frequency": 2.2, "cubic_forces_at_classical_thermal_displacements_percent_of_harmonic": 22, "four_phonon_percent_of_heat_carrying_phonons_scattering": 11, "tunnelling_percent_of_conductivity": 4}, "structure": {"cell": {"a": 6.273, "b": 6.371, "c": 7.453, "beta": 103.78}, "sites": [["Ba", "4i", 0.2073, 0, 0.8008], ["Se", "4i", 0.348, 0, 0.3702], ["F", "4g", 0, 0.238, 0]], "relaxed_in": "r²SCAN+rVV10", "starting_structure": "a calculated one, made by putting other elements into a structure from the Materials Project or the Crystallography Open Database and relaxing it with the learned potential PET-OMat"}, "ground_state": {"method": "r²SCAN+rVV10", "program": "dft", "energy_above_hull_meV_per_atom": 0, "magnetic_order": "none"}, "notes_on_the_results": {"notes": ["The direction of the lowest principal value lies 10° from the normal to a and b.", "The conductivity would be 14% higher without four-phonon scattering, and 2% lower in the relaxation-time approximation.", "Our own correction for the longest sound waves, which phono3py's mesh samples poorly, gives 8% of the conductivity.", "The grains' walls are taken to scatter every phonon. The conductivity in grains includes 0.11 W/(m K) of tunnelling, which was calculated again with the walls' scattering added to the modes' widths. The values by axis within one grain include tunnelling.", "Tunnelling isn't calculated again for the mean values without four-phonon scattering and with one isotope of each element, but is held at 0.11 W/(m K).", "By the fitted force constants, the lowest optical mode at Γ is 64 cm⁻¹, moving the atoms mostly along b, with 56% of its kinetic energy on Ba and 42% on Se; and the lowest mode of the waves that double the cell, at q = (0, 0, 1/2), is 36 cm⁻¹, moving the atoms mostly along b, with 74% of its kinetic energy on Ba and 17% on Se. Under 40 cm⁻¹ the fit can be off by tens of cm⁻¹, and can hide a weak instability. A mode can be low because its atoms are heavy, so these shares needn't show which atom is held most loosely.", "A separate calculation of its harmonic spectrum, by frozen waves, found no imaginary mode at its own wavevectors."]}, "run_times": {"this_property": ["Drawing of randomly displaced supercells: 2 s on 4 vCPUs (Intel Xeon).", "r²SCAN+rVV10 single point, 244 runs: from 6 s (18 atoms, 2×2×2 k-mesh) to 21 s (30 atoms, 2×2×2 k-mesh) on 4 vCPUs (AMD EPYC), summing to 53 min.", "r²SCAN+rVV10 single point, 4 runs (30 atoms): from 7 s to 11 s (both of those: 12 k-points) on 16 vCPUs (AMD EPYC), summing to 34 s.", "r²SCAN DFPT permittivity and Born charges with their ground state (6 atoms, 120 k-points, further k-points of its own for the field's response): 13 s on 16 vCPUs (AMD EPYC).", "phono3py and FourPhonon, phonon Boltzmann transport with three-phonon scattering and randomly sampled four-phonon processes, after a fit of force constants to given forces (6 atoms, 2,178 three-phonon q-points): 8.2 min on 16 vCPUs (Intel Xeon).", "Together these used 5.9 vCPU-hours."]}}